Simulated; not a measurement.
{"formula": "CsRb3Se2", "space_group": "Pmc2_1", "property": "phonon spectrum", "method": {"name": "harmonic phonons by finite displacements in r²SCAN+rVV10", "program": "The DFT code for the forces and phonopy 4.13 for the interpolation, with our own scripts for the force constants and sums", "known_error": "In our tests of r²SCAN on insulators without moments, the highest optical frequency at Γ, without any longitudinal shift, was typically 1.3% from the measured one (91 crystals) and the entropy at 298 K 1.2% (62), with nine in ten within about 6 and 4%, but one soft polar mode was 30% too low."}, "notes": ["The force constants are from frozen waves at 8 distinct wavevectors, on a superlattice that is at least 10 Å across.", "The LO–TO splitting is from Born charges and ε∞ found by perturbation theory with r²SCAN.", "The optical frequencies at Γ are without the shift of the longitudinal modes.", "The sums over the modes are given whether or not the crystal survives to each temperature, and leave out anharmonicity and thermal expansion.", "An instability between the calculated wavevectors could be missed, as could a weak one to a uniform strain.", "The Debye temperature is that of a Debye spectrum with the same mean frequency, and can lie far from the usual one, which rests on the sound waves.", "The dispersion's lines are in the reciprocal axes of the conventional cell, and run from Γ up to the wave that doubles the primitive cell. A point with * is interpolated, which is least sure for the lowest branches, and can make a real mode imaginary. At ζ = 0 the longitudinal modes have their shift for that direction.", "Wavevectors q are in the reciprocal axes of the conventional cell.", "The remaining notes are on the crystal's structure and ground state.", "The gap in r²SCAN+rVV10 is typically 20 to 30% too narrow, by our tests."], "structure": {"cell": {"a": 5.334, "b": 10.258, "c": 8.539}, "sites": [["Cs", "2a", 0, 0.0663, 0], ["Rb", "2a", 0, 0.3259, 0.375], ["Rb", "2b", 0.5, 0.1758, 0.6795], ["Rb", "2b", 0.5, 0.4289, 0.0497], ["Se", "2a", 0, 0.362, 0.7722], ["Se", "2b", 0.5, 0.1443, 0.2797]], "relaxed_in": "r²SCAN+rVV10", "starting_structure": "a calculated one from the Alexandria database"}, "values": {"has_imaginary_modes": false, "highest_frequency_cm-1": 152, "optical_frequencies_at_gamma_cm-1": [34, 38, 43, 43, 45, 47, 50, 53, 53, 56, 57, 59, 63, 64, 66, 69, 72, 75, 82, 89, 90, 93, 93, 94, 103, 106, 106, 114, 114, 118, 121, 124, 125], "highest_longitudinal_frequency_at_gamma_cm-1": 152, "frequencies_at_zone_boundary_cm-1": {"q = (0, 1/2, 0)": [17, 22, 25, 26, 38, 41, 46, 46, 50, 51, 52, 55, 56, 57, 60, 63, 66, 66, 67, 68, 79, 79, 82, 86, 93, 94, 99, 100, 106, 106, 114, 115, 116, 121, 140, 146], "q = (1/2, 0, 1/2)": [23, 23, 30, 30, 46, 46, 46, 46, 49, 49, 52, 52, 59, 59, 63, 63, 71, 71, 72, 72, 87, 87, 87, 87, 96, 96, 97, 97, 110, 110, 117, 117, 117, 117, 122, 122], "q = (0, 0, 1/2)": [24, 24, 28, 28, 34, 34, 43, 43, 44, 44, 50, 50, 52, 52, 56, 56, 64, 64, 65, 65, 75, 75, 97, 97, 98, 98, 106, 106, 111, 111, 114, 114, 123, 123, 129, 129], "q = (0, 1/2, 1/2)": [27, 27, 30, 30, 38, 38, 39, 39, 48, 48, 53, 53, 55, 55, 62, 62, 64, 64, 66, 66, 73, 73, 78, 78, 99, 99, 106, 106, 108, 108, 114, 114, 128, 128, 134, 134], "q = (1/2, 1/2, 1/2)": [29, 29, 34, 34, 43, 43, 44, 44, 47, 47, 50, 50, 56, 56, 60, 60, 70, 70, 70, 70, 89, 89, 90, 90, 99, 99, 100, 100, 107, 107, 115, 115, 118, 118, 123, 123], "q = (1/2, 1/2, 0)": [32, 38, 41, 42, 44, 44, 44, 45, 47, 48, 52, 57, 57, 58, 61, 62, 66, 68, 69, 72, 80, 82, 89, 89, 94, 95, 98, 99, 108, 111, 116, 116, 118, 119, 122, 124], "q = (1/2, 0, 0)": [35, 38, 38, 40, 43, 43, 44, 49, 50, 52, 52, 55, 55, 57, 59, 61, 71, 72, 76, 78, 78, 80, 91, 92, 92, 94, 94, 96, 103, 109, 116, 116, 117, 122, 122, 125]}, "dispersion_cm-1": {"(ζ, 0, 0)": {"ζ = 0": [0, 0, 0, 34, 38, 43, 43, 45, 48, 50, 53, 53, 56, 57, 59, 63, 66, 69, 72, 72, 75, 82, 89, 90, 93, 93, 94, 103, 106, 111, 115, 118, 121, 124, 125, 143], "ζ = 1/4*": [21, 23, 34, 37, 41, 42, 46, 47, 48, 51, 53, 55, 56, 59, 62, 64, 66, 67, 70, 76, 76, 84, 89, 90, 92, 93, 94, 98, 107, 107, 114, 117, 118, 123, 123, 138], "ζ = 1/2": [35, 38, 38, 40, 43, 43, 44, 49, 50, 52, 52, 55, 55, 57, 59, 61, 71, 72, 76, 78, 78, 80, 91, 92, 92, 94, 94, 96, 103, 109, 116, 116, 117, 122, 122, 125]}, "(0, ζ, 0)": {"ζ = 0": [0, 0, 0, 34, 38, 43, 44, 45, 47, 50, 53, 53, 56, 57, 59, 64, 65, 66, 72, 72, 76, 82, 89, 90, 93, 94, 97, 103, 106, 106, 114, 115, 120, 121, 125, 152], "ζ = 1/4*": [10, 12, 22, 31, 35, 41, 45, 49, 49, 50, 51, 56, 56, 59, 59, 63, 64, 66, 68, 72, 78, 80, 84, 89, 94, 95, 97, 102, 106, 106, 114, 115, 115, 122, 133, 150], "ζ = 1/2": [17, 22, 25, 26, 38, 41, 46, 46, 50, 51, 52, 55, 56, 57, 60, 63, 66, 66, 67, 68, 79, 79, 82, 86, 93, 94, 99, 100, 106, 106, 114, 115, 116, 121, 140, 146]}, "(0, 0, ζ)": {"ζ = 0": [0, 0, 0, 34, 38, 43, 43, 45, 47, 50, 53, 53, 56, 57, 59, 63, 64, 67, 69, 72, 75, 82, 90, 93, 93, 93, 103, 106, 106, 114, 115, 117, 118, 122, 124, 138], "ζ = 1/4*": [14, 15, 20, 34, 34, 38, 43, 43, 46, 50, 51, 51, 54, 57, 58, 61, 62, 65, 65, 72, 75, 76, 93, 95, 96, 96, 106, 106, 109, 114, 114, 115, 120, 123, 125, 135], "ζ = 1/2": [24, 24, 28, 28, 34, 34, 43, 43, 44, 44, 50, 50, 52, 52, 56, 56, 64, 64, 65, 65, 75, 75, 97, 97, 98, 98, 106, 106, 111, 111, 114, 114, 123, 123, 129, 129]}}, "density_of_states": {"bin_width_cm-1": 10, "percent_of_modes": [0, 1, 4, 8, 13, 14, 11, 8, 5, 10, 7, 8, 7, 2, 0]}, "mean_frequency_cm-1": 74, "mean_frequency_by_element_cm-1": {"Cs": 52, "Rb": 71, "Se": 90}, "debye_temperature_of_the_mean_frequency_K": 142, "widest_gap_cm-1": 0, "zero_point_energy_meV_per_atom": 13.8, "vibrational_free_energy_meV_per_atom": {"50 K": 11, "100 K": 0, "200 K": -37, "298 K": -87, "600 K": -283, "1000 K": -605}, "vibrational_entropy_J_per_K_mol_atoms": {"50 K": 13.2, "100 K": 27.2, "200 K": 43.5, "298 K": 53.3, "600 K": 70.6, "1000 K": 83.3}, "isochoric_heat_capacity_J_per_K_mol_atoms": {"50 K": 17.1, "100 K": 22.4, "200 K": 24.3, "298 K": 24.6, "600 K": 24.9, "1000 K": 24.9}, "isochoric_specific_heat_at_298_K_J_per_g_K": 0.27, "mean_on_site_force_constant_N_per_m": {"Cs": 24, "Rb": 30, "Se": 42}, "rms_displacement_along_one_axis_at_298_K_Å": {"Cs": 0.18, "Rb": 0.184, "Se": 0.166}, "rms_displacement_along_one_axis_at_0_K_Å": {"Cs": 0.053, "Rb": 0.058, "Se": 0.055}, "rms_displacement_by_axis_at_298_K_Å": {"Cs": {"a": 0.177, "b": 0.187, "c": 0.174}, "Rb": {"a": 0.182, "b": 0.172, "c": 0.196}, "Se": {"a": 0.161, "b": 0.16, "c": 0.177}}}, "ground_state": {"method": "r²SCAN+rVV10", "program": "dft", "energy_above_hull_meV_per_atom": 2, "magnetic_order": "none"}, "notes_on_the_results": {"notes": ["The zone's boundary is listed only where a wave doubles the cell. The softest mode there has 39% of its kinetic energy on Rb, 32% on Cs and 30% on Se, and moves the atoms mostly along a.", "The spectrum has no gap wider than 6 cm⁻¹."]}, "run_times": {"this_property": ["r²SCAN+rVV10 single point (12 atoms, 64 k-points): 39 s on 4 vCPUs (Intel Xeon).", "r²SCAN+rVV10 single point, 98 runs: from 8 s (12 atoms, 64 k-points) to 83 s (24 atoms, 32 k-points) on 16 vCPUs, summing to 53 min.", "r²SCAN DFPT permittivity and Born charges with their ground state (12 atoms, 36 k-points, further k-points of its own for the field's response): 19 s on 16 vCPUs (Intel Xeon).", "phonopy, phonon spectrum and thermal properties from given force constants (12 atoms): 3 s on 4 vCPUs (Intel Xeon).", "phonopy, phonon density of states from given force constants (12 atoms): 1 s on 4 vCPUs (Intel Xeon).", "phonopy, phonon dispersion from given force constants (12 atoms): 2 s on 4 vCPUs (Intel Xeon).", "Together these used 14 vCPU-hours."]}}